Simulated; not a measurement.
{"formula": "Sr2Ru2CP2", "space_group": "C2/m", "property": "Bader charges", "method": {"name": "r²SCAN, with Bader's analysis of the density", "program": "our DFT code", "known_error": "In our tests on over 100 crystals, our DFT code's and VASP's mean charges of an element differed by 0.01 e in the median, and by about 0.3 e at most, in perchlorates, where our DFT code's match a calculation with all the electrons."}, "notes": ["A Bader charge is not an oxidation state: in a salt it's usually smaller, and in an alloy it also counts how the atoms share the space.", "Our own script averages the atoms' charges, and gives any maximum of the density on a bond between two like atoms of a non-metal or metalloid to those atoms.", "Electrons between the atoms, as in an electride, count as an atom's unless the density has a maximum there."], "structure": {"cell": {"a": 11.229, "b": 3.987, "c": 7.14, "beta": 123.79}, "sites": [["Sr", "4i", 0.4376, 0, 0.6805], ["Ru", "4i", 0.1871, 0, 0.0698], ["C", "2a", 0, 0, 0], ["P", "4i", 0.1928, 0, 0.7466]], "relaxed_in": "r²SCAN", "starting_structure": "a calculated one from the Alexandria database"}, "values": {"mean_charges_e": {"Sr": 1.4, "Ru": -0.01, "C": -1.01, "P": -0.89}, "mean_basin_volumes_Å3": {"Sr": 18.2, "Ru": 18.1, "C": 13.8, "P": 23.3}}, "ground_state": {"method": "r²SCAN", "program": "our DFT code", "energy_above_hull_meV_per_atom": 30, "magnetic_order": "none"}, "run_times": {"this_property": ["Our DFT code, r²SCAN single point with Bader charges (7 atoms, 720 k-points): 13 s on 16 vCPUs (AMD EPYC)."]}}